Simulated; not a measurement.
{"formula": "SrPtO3", "space_group": "Pnma", "property": "effective masses", "method": {"name": "r²SCAN without spin–orbit coupling or phonons, as the bare bands' conductivity masses, averaged over each edge's carriers at 300 K", "program": "The DFT code and BoltzTraP2 26.3.1"}, "notes": ["A carrier's mass is the harmonic mean over directions.", "The distance to the next band is the least at one k-point, among the states within 0.1 eV of the edge.", "Spin–orbit coupling on its heavy atoms can change the masses markedly.", "Coordinates of k are in the reciprocal axes of the conventional cell."], "caution": "Some of these results are doubtful; see the notes after them.", "structure": {"cell": {"a": 5.634, "b": 7.925, "c": 5.603}, "sites": [["Sr", "4c", 0.0495, 0.25, 0.4897], ["Pt", "4a", 0, 0, 0], ["O", "4c", 0.4879, 0.25, 0.586], ["O", "8d", 0.2034, 0.543, 0.702]], "relaxed_in": "r²SCAN", "starting_structure": "a calculated one from the Open Quantum Materials Database"}, "values": {"electron_mass_mₑ": 2.0, "electron_masses_by_direction_mₑ": {"along b": 1.9, "along c": 2.0, "along a": 2.1}, "electron_density_of_states_mass_mₑ": 8.0, "effective_density_of_conduction_states_at_300_K_per_cm3": 5.7e+20, "conduction_bottom_at": "zone-boundary point k = (0.5, 0, 0.5)", "distance_to_the_next_conduction_band_eV": 0.0, "hole_mass_mₑ": 2.7, "hole_masses_by_direction_mₑ": {"along b": 1.5, "along a": 4.0, "along c": 5.1}, "hole_density_of_states_mass_mₑ": 2.9, "effective_density_of_valence_states_at_300_K_per_cm3": 1.2e+20, "valence_top_at": "Γ", "distance_to_the_next_valence_band_eV": 0.04}, "ground_state": {"method": "r²SCAN", "program": "dft", "energy_above_hull_meV_per_atom": 59, "magnetic_order": "none"}, "notes_on_the_results": {"notes": ["Two bands meet at the conduction bottom, to within 5 meV.", "HSE06 puts the conduction bottom at Γ, so the electrons' masses may differ from these.", "With spin–orbit coupling the conduction bottom is at Γ, so the electrons' masses may differ from these.", "With spin–orbit coupling the valence top is at a point near k = (0, 0, 0.25), so the holes' masses may differ from these.", "The gap of these bands, 0.69 eV, is well under HSE06's with spin–orbit coupling, 1.58, so their edges may be other states than the real ones, or have other shapes.", "The remaining notes are on the crystal's structure and ground state.", "The crystal lies 59 meV per atom above another structure of this formula, one built by analogy with a form of CaPtO₃, in space group Cmcm.", "In our tests on compounds of Rh, Ir, Pd, Pt or Au with oxygen or a halogen, so narrow a gap in r²SCAN was typically 45 to 65% narrower than HSE06's, which may itself be too wide."], "on_the_method": {"known_error": "These bands' gap is far from HSE06's, which our tests don't cover, and a light band's mass can then be off by a factor of two or more."}}, "run_times": {"this_property": ["r²SCAN single point with band energies, 6 runs (20 atoms, 96 k-points): from 10 s (bands at 259 k-points) to 35 s (bands at 276 k-points) on 16 vCPUs, summing to 2.0 min.", "r²SCAN single point with band energies (20 atoms, 96 k-points, bands at 1 k-point): 27 s on 4 vCPUs (Intel Xeon).", "BoltzTraP2, band interpolation and Boltzmann transport (20 atoms, 9 bands, 776 irreducible k-points): 32 s on 4 vCPUs (AMD EPYC).", "Together these used 36 vCPU-minutes."]}}